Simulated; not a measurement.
{"conductor": "Ir (fcc)", "boundary": "Σ3 (111)[1-10] symmetric tilt boundary (the coherent twin)", "disorientation_deg": 60.0, "guest": "P", "series": ["The resistance that guests add to the Σ3 (111)[1-10] symmetric tilt boundary of Ir (fcc)", "The resistance that P adds to conductors' grain boundaries"], "method": "Landauer transmission at zero bias between two semi-infinite perfect crystals, from plane-wave PAW DFT in our DFT code, in r²SCAN, PBEsol, LAK (the meta-GGA of Lebeda, Aschebrock and Kümmel) and PBEsol+SOC (with spin–orbit coupling), all on one structure. The junction's potential comes from a slab of 69 atoms, with about 15 Å or more of each crystal, k-points that span 38 Å or more, a Gaussian smearing of 0.1 eV and no search for lower electronic states. Each crystal's potential comes from a bulk run of its own. The plane waves fade out smoothly around 570 eV in r²SCAN, 330 eV in PBEsol, 570 eV in LAK and 330 eV in PBEsol+SOC. The conductance per area, G, is averaged over the electrons' energies at 300 K, with the atoms at rest, and is summed over 1,149 inequivalent k-points in r²SCAN, which the program refined. With G₁ and G₂ the perfect crystals' ballistic conductances, the specific resistance is 1/G − (1/G₁ + 1/G₂)/2, a formula that takes the arriving electrons' directions to be randomised. 1 fΩ m² is 10⁻¹⁵ Ω m². Those sizes and methods are of the cell with 5.21 guests per nm². The clean boundary has the same cutoffs, in its own repeat.", "structure_found_by": "The clean boundary is flat, ordered and at 0 K. 3,887 trials on interatomic potentials, ranked by the learned potential PET-MAD, proposed its forms. r²SCAN relaxed the best in a periodic bicrystal, whose boundaries are about 13 Å apart, and this is the lowest that ended soundly, or the simplest that ties with it. It was then set between two perfect crystals at r²SCAN's lattice, which were held at the offset of that bicrystal's grains, and r²SCAN relaxed the 20 Å between them again, in a slab with about 7 Å or more of each. At 1.3 guests per nm², a learned potential proposed the guest's sites, r²SCAN relaxed 5 of them, and the lowest sound one was taken. Each denser cell starts from that site in a smaller repeat, with no new search, so it needn't be the lowest form at its coverage, and whether it would form wasn't calculated. Every cell was relaxed as a bicrystal with guests at one of its two boundaries, whose grains could part and slide, and then between perfect crystals as the clean one was. The guests are an ordered array, and not a random one. The dilute guest had no moment over 0.1 μB, so no cell has spin.", "tests": "On 15 ordered grain boundaries in 11 conductors, 25 Å of each crystal in the slab changed the resistance by at most 0.5%. Relaxing a region about 10 Å thicker around each of those boundaries changed its resistance by at most 2%. As a second code, SIESTA with TBtrans repeated 200 of our smaller ordered boundaries in PBEsol, on the same structures and by the same formula. Of those, 95 had a guest, and 183 were drawn at random. It gave no result on 2 more. Our DFT code's whole resistance differed from SIESTA's by a median 1.3%, and by at most 20%. In seven null tests, in which the guest was the host's own atom in a shaken supercell, the resistance came within 1.5% of the clean boundary's, and our margin for a real change is twice that. Without the refined run, what the guests add in the main method moved by a median 0.2% of the clean boundary's resistance, and by at most 3%, in 51 cells of 19 cases. A null test at copper's coherent twin was then 3.6% off, so without that run the margin is 7% at a boundary that reflects under a tenth.", "lab_check": "We found no usable measurement of what a known amount of an impurity adds to a boundary's resistance. On elemental metals' clean boundaries this method missed its lab check, as in earlier studies, since real polycrystals resisted up to several times as much.", "the_dilute_site": {"about": "In r²SCAN, PBEsol and RPBE, on r²SCAN's structures, scaled to each method's lattice, at a fixed length and at 0 K. A negative energy favours the boundary over the guest's lowest site in the bulk. In 20 tests, twice the area moved such an energy by about 0.04 eV on average (3 to 6% of the mean size), and by 0.2 eV at most. The lab check above isn't of these energies.", "sort": "in place of Ir", "distance_from_the_boundary's_plane_A": 0.13, "segregation_energy_eV": {"r²SCAN": -0.18, "PBEsol": -0.2, "RPBE": -0.18}}, "by_coverage": [{"guests_per_nm2": 1.3, "guests'_spacing_along_their_rows_and_between_those_A": [9.4, 8.2], "doubts": ["Some of these results are doubtful; see the notes after them."], "results": {"r²SCAN": {"specific_resistance_fOhm_m2": 0.213, "conductance_per_fOhm_m2": 1.349, "perfect_crystal's_ballistic_conductance_per_fOhm_m2": 1.89, "percent_of_channels_reflected": 28.7, "program's_estimate_of_the_k_sum's_error_in_the_conductance_percent": 0.7}, "PBEsol": {"specific_resistance_fOhm_m2": 0.212, "conductance_per_fOhm_m2": 1.362, "perfect_crystal's_ballistic_conductance_per_fOhm_m2": 1.91, "percent_of_channels_reflected": 28.9, "program's_estimate_of_the_k_sum's_error_in_the_conductance_percent": 0.8}, "LAK": {"specific_resistance_fOhm_m2": 0.217, "conductance_per_fOhm_m2": 1.324, "perfect_crystal's_ballistic_conductance_per_fOhm_m2": 1.86, "percent_of_channels_reflected": 28.8, "program's_estimate_of_the_k_sum's_error_in_the_conductance_percent": 0.7}, "PBEsol+SOC": {"specific_resistance_fOhm_m2": 0.255, "conductance_per_fOhm_m2": 1.241, "perfect_crystal's_ballistic_conductance_per_fOhm_m2": 1.81, "percent_of_channels_reflected": 31.6, "program's_estimate_of_the_k_sum's_error_in_the_conductance_percent": 0.8}}, "clean_boundary's_specific_resistance_fOhm_m2": {"r²SCAN": 0.0979, "PBEsol": 0.0965, "LAK": 0.0996, "PBEsol+SOC": 0.138}, "added_resistance_fOhm_m2": {"r²SCAN": 0.115, "PBEsol": 0.116, "LAK": 0.118, "PBEsol+SOC": 0.117}, "added_as_percent_of_the_clean": {"r²SCAN": 117, "PBEsol": 120, "LAK": 118, "PBEsol+SOC": 85}, "agreement": "All 4 methods with a value have it raise the resistance, by 85% to 120%.", "in_r²SCAN": {"guest's_neighbours_within_1.25_times_its_shortest_bonds_A": {"Ir": [2.39, 2.4, 2.53, 2.54, 2.67, 2.68, 2.75, 2.77, 2.92]}, "widening_over_the_clean_boundary_A": 0.0, "grains'_slide_from_the_start_A": 0.01, "largest_change_in_a_distance_under_3.5_A_from_the_start_A": 0.14, "guest's_Bader_charge_e": 0.16}, "notes_on_the_results": {"doubts": ["In r²SCAN and PBEsol and LAK and PBEsol+SOC this cell or the clean one lacks the second, refined self-consistent run, so their difference is less sure."]}}, {"guests_per_nm2": 3.12, "guests'_spacing_along_their_rows_and_between_those_A": [4.7, 6.8], "doubts": ["Some of these results are doubtful; see the notes after them."], "results": {"r²SCAN": {"specific_resistance_fOhm_m2": 0.4, "conductance_per_fOhm_m2": 1.074, "perfect_crystal's_ballistic_conductance_per_fOhm_m2": 1.89, "percent_of_channels_reflected": 43.0, "program's_estimate_of_the_k_sum's_error_in_the_conductance_percent": 0.9}, "PBEsol": {"specific_resistance_fOhm_m2": 0.39, "conductance_per_fOhm_m2": 1.095, "perfect_crystal's_ballistic_conductance_per_fOhm_m2": 1.91, "percent_of_channels_reflected": 42.7, "program's_estimate_of_the_k_sum's_error_in_the_conductance_percent": 0.9}, "LAK": {"specific_resistance_fOhm_m2": 0.414, "conductance_per_fOhm_m2": 1.049, "perfect_crystal's_ballistic_conductance_per_fOhm_m2": 1.85, "percent_of_channels_reflected": 43.4, "program's_estimate_of_the_k_sum's_error_in_the_conductance_percent": 0.9}, "PBEsol+SOC": {"specific_resistance_fOhm_m2": 0.43, "conductance_per_fOhm_m2": 1.019, "perfect_crystal's_ballistic_conductance_per_fOhm_m2": 1.81, "percent_of_channels_reflected": 43.9, "program's_estimate_of_the_k_sum's_error_in_the_conductance_percent": 0.9}}, "clean_boundary's_specific_resistance_fOhm_m2": {"r²SCAN": 0.0979, "PBEsol": 0.0965, "LAK": 0.0996, "PBEsol+SOC": 0.138}, "added_resistance_fOhm_m2": {"r²SCAN": 0.302, "PBEsol": 0.293, "LAK": 0.314, "PBEsol+SOC": 0.293}, "added_as_percent_of_the_clean": {"r²SCAN": 309, "PBEsol": 304, "LAK": 315, "PBEsol+SOC": 213}, "agreement": "All 4 methods with a value have it raise the resistance, by 213% to 315%.", "in_r²SCAN": {"guest's_neighbours_within_1.25_times_its_shortest_bonds_A": {"Ir": [2.4, 2.4, 2.47, 2.47, 2.61, 2.79, 2.79, 2.91, 2.91]}, "widening_over_the_clean_boundary_A": 0.01, "grains'_slide_from_the_start_A": 0.09, "largest_change_in_a_distance_under_3.5_A_from_the_start_A": 0.57, "guest's_Bader_charge_e": 0.16}, "notes_on_the_results": {"doubts": ["In r²SCAN and PBEsol and LAK and PBEsol+SOC this cell or the clean one lacks the second, refined self-consistent run, so their difference is less sure."]}}, {"guests_per_nm2": 5.21, "guests'_spacing_along_their_rows_and_between_those_A": [4.7, 4.1], "doubts": ["Some of these results are doubtful; see the notes after them."], "results": {"r²SCAN": {"specific_resistance_fOhm_m2": 0.576, "conductance_per_fOhm_m2": 0.906, "perfect_crystal's_ballistic_conductance_per_fOhm_m2": 1.9, "percent_of_channels_reflected": 52.2, "program's_estimate_of_the_k_sum's_error_in_the_conductance_percent": 0.8}, "PBEsol": {"specific_resistance_fOhm_m2": 0.564, "conductance_per_fOhm_m2": 0.921, "perfect_crystal's_ballistic_conductance_per_fOhm_m2": 1.92, "percent_of_channels_reflected": 51.9, "program's_estimate_of_the_k_sum's_error_in_the_conductance_percent": 0.8}, "LAK": {"specific_resistance_fOhm_m2": 0.61, "conductance_per_fOhm_m2": 0.8711, "perfect_crystal's_ballistic_conductance_per_fOhm_m2": 1.86, "percent_of_channels_reflected": 53.2, "program's_estimate_of_the_k_sum's_error_in_the_conductance_percent": 1.0}, "PBEsol+SOC": {"specific_resistance_fOhm_m2": 0.643, "conductance_per_fOhm_m2": 0.838, "perfect_crystal's_ballistic_conductance_per_fOhm_m2": 1.82, "percent_of_channels_reflected": 53.9, "program's_estimate_of_the_k_sum's_error_in_the_conductance_percent": 0.8}}, "clean_boundary's_specific_resistance_fOhm_m2": {"r²SCAN": 0.0979, "PBEsol": 0.0965, "LAK": 0.0996, "PBEsol+SOC": 0.138}, "added_resistance_fOhm_m2": {"r²SCAN": 0.478, "PBEsol": 0.467, "LAK": 0.511, "PBEsol+SOC": 0.505}, "added_as_percent_of_the_clean": {"r²SCAN": 489, "PBEsol": 484, "LAK": 513, "PBEsol+SOC": 368}, "agreement": "All 4 methods with a value have it raise the resistance, by 368% to 513%.", "in_r²SCAN": {"guest's_neighbours_within_1.25_times_its_shortest_bonds_A": {"Ir": [2.4, 2.4, 2.46, 2.47, 2.73, 2.73, 2.85, 2.85, 2.88, 2.88]}, "widening_over_the_clean_boundary_A": -0.03, "grains'_slide_from_the_start_A": 0.02, "largest_change_in_a_distance_under_3.5_A_from_the_start_A": 0.32, "guest's_Bader_charge_e": 0.14}, "notes_on_the_results": {"doubts": ["In r²SCAN and PBEsol and LAK and PBEsol+SOC this cell or the clean one lacks the second, refined self-consistent run, so their difference is less sure."]}}], "the_boundary": {"about": "In r²SCAN, for the clean boundary in the periodic bicrystal. A bond joins atoms within 3.28 Å. An atom is disturbed if its neighbours lie, as a root mean square, over a tenth of the shortest bond from their places in either grain. So small an energy is sensitive to the k-points. ", "lattice_constants_A": [3.845, 3.845, 3.845], "energy_J_m2": 0.236, "excess_volume_A3_per_A2": 0.0, "repeat's_area_A2": 6.4, "the_boundary's_plane_is": "a mirror", "disturbed_atoms_per_nm2": 15.6, "net_bonds_missing_per_nm2": 0.0, "shortest_distances_A": {"bicrystal": {"Ir–Ir": 2.71}, "bulk": {"Ir–Ir": 2.72}}}, "structure_at_5.21_guests_per_nm2": {"guest's_place_among_the_atoms_between_counted_from_0": 14, "repeat_in_the_plane_A": [[4.0782, -2.3546, 0.0], [4.0782, 2.3546, 0.0]], "lower_crystal": {"fills_the_heights_below_A": 3.334, "vectors_A": [[1.3594, -2.3546, 0.0], [2.7188, 0.0, 0.0], [1.3594, -0.7849, 2.2199]], "atoms_A": [["Ir", 3.398, 1.185, 6.664]]}, "atoms_between_A": [["Ir", 6.113, -0.386, 4.444], ["Ir", 0.678, -0.381, 4.444], ["Ir", 3.4, -0.386, 4.451], ["Ir", 3.393, 1.192, 6.655], ["Ir", 2.03, -1.169, 6.655], ["Ir", 4.748, -1.164, 6.694], ["Ir", 2.038, 0.4, 8.876], ["Ir", 4.753, 0.4, 8.889], ["Ir", 3.395, -1.951, 8.889], ["Ir", 6.142, -0.397, 11.096], ["Ir", 0.702, -0.401, 11.096], ["Ir", 3.429, -0.403, 11.122], ["Ir", 3.39, 1.212, 13.303], ["Ir", 6.089, 1.178, 13.303], ["P", 4.402, -0.965, 13.319], ["Ir", 3.409, -0.392, 15.492], ["Ir", 6.127, -0.391, 15.51], ["Ir", 0.689, -0.392, 15.511], ["Ir", 4.737, 0.41, 17.719], ["Ir", 3.379, -1.942, 17.719], ["Ir", 2.02, 0.41, 17.736], ["Ir", 4.73, -1.155, 19.917], ["Ir", 3.377, 1.201, 19.954], ["Ir", 2.014, -1.16, 19.954], ["Ir", 6.096, -0.376, 22.165], ["Ir", 3.382, -0.376, 22.159], ["Ir", 0.661, -0.372, 22.165]], "upper_crystal": {"fills_the_heights_above_A": 23.275, "vectors_A": [[-1.3594, 2.3546, 0.0], [-2.7188, 0.0, 0.0], [-1.3594, 0.7849, 2.2199]], "atoms_A": [["Ir", 3.379, 1.195, 19.945]]}}, "run_times": ["r²SCAN relaxation between two leads, in our DFT code, 2 runs (15 to 45 atoms): 10 to 398 s each on 16 vCPUs (AMD EPYC, Intel Xeon).", "r²SCAN relaxation of a bicrystal and its third vector, in our DFT code (144 atoms): 27 s on one H100.", "r²SCAN relaxation of a bicrystal and its third vector, in our DFT code (144 atoms): 71 s on 32 vCPUs (AMD EPYC 9755).", "r²SCAN relaxation between two leads, in our DFT code (180 atoms): 63 s on one H100.", "r²SCAN transmission in our DFT code, 2 runs (115 to 276 atoms): 106 to 532 s each on one H100.", "PBEsol transmission in our DFT code, 2 runs (115 to 276 atoms): 85 to 550 s each on one H100.", "LAK transmission in our DFT code, 2 runs (115 to 276 atoms): 104 to 562 s each on one H100.", "PBEsol+SOC transmission in our DFT code, 4 runs (23 to 276 atoms): 32 to 2,946 s each on one H100.", "r²SCAN transmission in our DFT code, 2 runs (23 to 69 atoms): 168 to 3,834 s each on 16 vCPUs (Intel Xeon, Intel Xeon 6975P-C).", "PBEsol transmission in our DFT code, 2 runs (23 to 69 atoms): 119 to 1,176 s each on 16 vCPUs (AMD EPYC, Intel Xeon).", "LAK transmission in our DFT code, 2 runs (23 to 69 atoms): 182 to 3,477 s each on 16 vCPUs (Intel Xeon, Intel Xeon 6975P-C).", "r²SCAN relaxation of a bicrystal and its third vector, in our DFT code, 4 runs (36 to 60 atoms): 13 to 944 s each on 16 vCPUs (AMD EPYC, Intel Xeon, Intel Xeon 6975P-C).", "r²SCAN relaxation between two leads, in our DFT code (75 atoms): 246 s on 32 vCPUs (AMD EPYC 9755)."]}